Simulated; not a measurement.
{"formula": "CuFe2S3", "space_group": "Pnma", "property": "the elastic constants, and the bulk, shear and Young's moduli", "method": {"name": "small strains, starting from the crystal as relaxed in rev-vdW-DF2", "program": "VASP 6.6.1", "run_in": "rev-vdW-DF2", "as_run": ["VASP strained the relaxed crystal, in rev-vdW-DF2."], "in_general": "The cell is strained slightly along each independent direction, its atoms are relaxed, and the elastic constants are read from the stresses, in the ground state's own method and magnetic order. The moduli are Hill's means for a dense polycrystal at 0 K. They say how a perfect crystal gives at first, and nothing of when it yields or breaks. Our DFT code, VASP or ABINIT gives the forces and stresses, and our own scripts fit the constants to them. Outside our DFT code they also relax the atoms, and they correct VASP's stress for its cutoff."}, "notes": ["VASP strained the relaxed crystal, in rev-vdW-DF2."], "values": {"bulk_modulus_in_GPa": 67, "shear_modulus_in_GPa": 21, "Young's_modulus_in_GPa": 58}, "structure": {"cell": {"a": 6.203, "b": 10.85, "c": 6.276}, "sites": [["Cu", "4c", 0.1165, 0.25, 0.0753], ["Fe", "8d", 0.1286, 0.0854, 0.5809], ["S", "4c", 0.251, 0.25, 0.4123], ["S", "8d", 0.2327, 0.583, 0.4033]], "relaxed_in": "rev-vdW-DF2", "starting_structure": "a measured one from the Crystallography Open Database"}, "notes_on_the_results": {"notes": ["Elastic constants in GPa (atoms relaxed under strains of about 1%, x along a and y in the plane of a and b): C₁₁ = 111, C₁₂ = 53.0, C₁₃ = 46.6, C₂₂ = 94.0, C₂₃ = 50.8, C₃₃ = 97.0, C₄₄ = 24.4, C₅₅ = 18.8, C₆₆ = 15.8.", "A polycrystal, by Hill's mean: bulk modulus 66.8 GPa, shear modulus 21.4 GPa, Young's modulus 58.1 GPa, Poisson's ratio 0.36."]}, "run_times": {"this_calculation": ["The learned potential PET-OMat, finite-difference Hessian to precondition DFT's relaxation, 7 runs (24 atoms): 10 to 14 s each on 4 vCPUs (AMD EPYC), summing to 83 s.", "VASP, rev-vdW-DF2 relaxation in a fixed cell for the elastic constants, 7 runs (24 atoms, 540 k-points, spin-polarised): from 3.1 h (4 steps) to 8.3 h (7 steps) on 32 vCPUs, summing to 38 h.", "Together these used 1218 vCPU-hours."]}}